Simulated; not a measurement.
{"formula": "La2YbS4", "space_group": "I-42d", "property": "Bader charges", "method": {"name": "r²SCAN, with Bader's analysis of the density", "program": "our DFT code", "known_error": "In our tests on over 100 crystals, our DFT code's and VASP's mean charges of an element differed by 0.01 e in the median, and by about 0.3 e at most, in perchlorates, where our DFT code's match a calculation with all the electrons."}, "notes": ["A Bader charge is not an oxidation state: in a salt it's usually smaller, and in an alloy it also counts how the atoms share the space.", "Our own script averages the atoms' charges, and gives any maximum of the density on a bond between two like atoms of a non-metal or metalloid to those atoms.", "The values leave out spin–orbit coupling.", "The remaining notes are on the crystal's structure and ground state.", "r²SCAN binds trivalent Yb too weakly, by about 0.6 eV for each Yb atom beyond its usual error, and divalent YbCl₂ by 0.4, in our tests against measurement.", "r²SCAN puts ytterbium's filled 4f states too high, so the real gap may be much wider than r²SCAN's.", "The ground state's two gaps alone don't show whether spin–orbit coupling has inverted the bands.", "With spin–orbit coupling a gap in r²SCAN is usually too narrow, unless the bands are inverted, so it needn't be nearer the real one than the gap without."], "structure": {"cell": {"a": 8.638, "c": 8.705}, "sites": [["La", "8d", 0.3709, 0.25, 0.125], ["Yb", "4a", 0, 0, 0], ["S", "16e", 0.0717, 0.1819, 0.3009]], "relaxed_in": "r²SCAN", "starting_structure": "a calculated one from the Alexandria database"}, "values": {"mean_charges_e": {"La": 1.88, "Yb": 1.58, "S": -1.33}, "mean_basin_volumes_Å3": {"La": 20.2, "Yb": 16.1, "S": 26.5}}, "ground_state": {"method": "r²SCAN", "program": "our DFT code", "energy_above_hull_meV_per_atom": 15, "magnetic_order": "none"}, "run_times": {"this_property": ["Our DFT code, r²SCAN single point with Bader charges (14 atoms, 5×5×5 k-mesh): 24 s on 4 vCPUs (AMD EPYC)."]}}